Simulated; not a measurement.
{"formula": "Ba6Nb5S17", "space_group": "P1", "property": "effective masses", "method": {"name": "r²SCAN+rVV10 without spin–orbit coupling or phonons, as the bare bands' conductivity masses, averaged over each edge's carriers at 300 K", "program": "The DFT code and BoltzTraP2 26.3.1", "known_error": "We have no test on magnets, whose masses depend strongly on the functional."}, "notes": ["A carrier's mass is the harmonic mean over directions.", "The distance to the next band is the least at one k-point, among the states within 0.1 eV of the edge.", "The moments are held in their order, which a real crystal may have lost at 300 K. Another order, even of nearly the same energy, can halve or double a heavy mass.", "The remaining notes are on the crystal's structure and ground state.", "r²SCAN+rVV10 can choose the wrong magnetic order, or give one to a crystal that really has none."], "caution": "Some of these results are doubtful; see the notes after them.", "values": {"electron_mass_mₑ": 2.4, "electron_masses_by_direction_mₑ": {"at 16° from [101]": 1.4, "at 9° from [10−1]": 3.2, "at 11° from b": 4.8}, "electron_density_of_states_mass_mₑ": 3.2, "effective_density_of_conduction_states_at_300_K_per_cm3": 1.4e+20, "distance_to_the_next_conduction_band_of_its_spin_eV": 0.03, "hole_mass_mₑ": 1.9, "hole_masses_by_direction_mₑ": {"at 7° from [111]": 1.0, "at 20° from [10−1]": 2.9, "at 11° from [01−1]": 4.3}, "hole_density_of_states_mass_mₑ": 2.6, "effective_density_of_valence_states_at_300_K_per_cm3": 1.1e+20, "distance_to_the_next_valence_band_of_its_spin_eV": 0.66}, "structure": {"cell": {"a": 8.772, "b": 8.949, "c": 8.915, "alpha": 83.53, "beta": 82.62, "gamma": 84.69}, "sites": [["Ba", "1a", 0, 0, 0], ["Ba", "1a", 0.1486, 0.8399, 0.5011], ["Ba", "1a", 0.3308, 0.3667, 0.331], ["Ba", "1a", 0.494, 0.175, 0.8656], ["Ba", "1a", 0.6635, 0.6719, 0.6834], ["Ba", "1a", 0.8201, 0.519, 0.178], ["Nb", "1a", 0.0838, 0.4223, 0.7559], ["Nb", "1a", 0.2454, 0.6074, 0.9166], ["Nb", "1a", 0.4342, 0.7804, 0.118], ["Nb", "1a", 0.7703, 0.0938, 0.3866], ["Nb", "1a", 0.9028, 0.2568, 0.5981], ["S", "1a", 0.0051, 0.1944, 0.3319], ["S", "1a", 0.1616, 0.3425, 0.0069], ["S", "1a", 0.1564, 0.6768, 0.1708], ["S", "1a", 0.1719, 0.173, 0.6564], ["S", "1a", 0.3074, 0.0102, 0.1761], ["S", "1a", 0.3367, 0.8517, 0.8208], ["S", "1a", 0.3368, 0.5097, 0.6668], ["S", "1a", 0.494, 0.6827, 0.3541], ["S", "1a", 0.498, 0.5222, 0.0068], ["S", "1a", 0.643, 0.1889, 0.1839], ["S", "1a", 0.642, 0.3196, 0.519], ["S", "1a", 0.6676, 0.8534, 0.0056], ["S", "1a", 0.8039, 0.0047, 0.6632], ["S", "1a", 0.8262, 0.3257, 0.8549], ["S", "1a", 0.8303, 0.8468, 0.3404], ["S", "1a", 0.9847, 0.6752, 0.8395], ["S", "1a", 0.9811, 0.5141, 0.5091]], "relaxed_in": "r²SCAN+rVV10", "starting_structure": "a calculated one from the Materials Project"}, "ground_state": {"method": "r²SCAN+rVV10", "program": "dft", "energy_above_hull_meV_per_atom": 24, "magnetic_order": "antiferromagnetic", "kind_of_order_is_decided_in_this_method": false}, "notes_on_the_results": {"notes": ["The gap of these bands, 0.15 eV, is well under HSE06's, 0.53, but HSE06 can overstate the gaps of such compounds, so either may be the nearer.", "The real crystal may be a metal, without these band edges.", "The magnetic cell is twice as large as the crystal's primitive cell. That folds the bands, so the next band can be the same one, brought from another wavevector.", "The remaining notes are on the crystal's structure and ground state.", "In r²SCAN+rVV10, a gap as narrow as this crystal's is often half the real one, or less."]}, "run_times": {"this_property": ["r²SCAN+rVV10 single point with band energies, 9 runs (56 atoms, 72 k-points, spin-polarised): from 3.1 min (bands at 2 k-points) to 29 min (bands at 160 k-points) on 16 vCPUs (AMD EPYC), summing to 1.9 h.", "BoltzTraP2, band interpolation and Boltzmann transport (56 atoms, 16 bands, 538 irreducible k-points): 24 s on 4 vCPUs (AMD EPYC).", "Together these used 31 vCPU-hours."]}}